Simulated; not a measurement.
{"formula": "Ta5Nb5Si6", "space_group": "Cm", "property": "Bader charges", "method": {"name": "r²SCAN, with Bader's analysis of the density", "program": "our DFT code", "known_error": "In our tests on over 100 crystals, our DFT code's and VASP's mean charges of an element differed by 0.01 e in the median, and by about 0.3 e at most, in perchlorates, where our DFT code's match a calculation with all the electrons."}, "notes": ["Sites are numbered by element in the order of the structure's list, and are given only where an element's atoms differ by 0.05 e or more.", "A Bader charge is not an oxidation state: in a salt it's usually smaller, and in an alloy it also counts how the atoms share the space.", "Our own script averages the atoms' charges, and gives any maximum of the density on a bond between two like atoms of a non-metal or metalloid to those atoms.", "Electrons between the atoms, as in an electride, count as an atom's unless the density has a maximum there.", "The values leave out spin–orbit coupling."], "values": {"mean_charges_e": {"Ta": 0.71, "Nb": 0.8, "Si": -1.25}, "charges_of_unlike_sites_e": {"Ta1": 0.77, "Ta2": 0.78, "Ta3": 0.77, "Ta4": 0.6, "Si1": -1.31, "Si2": -1.29, "Si3": -1.29, "Si4": -1.29, "Si5": -1.16}, "mean_basin_volumes_Å3": {"Ta": 15.3, "Nb": 14.8, "Si": 17.3}}, "structure": {"cell": {"a": 14.124, "b": 5.094, "c": 9.992, "beta": 134.93}, "sites": [["Ta", "2a", 0, 0, 0], ["Ta", "2a", 0.1503, 0, 0.5908], ["Ta", "2a", 0.5001, 0, 0.4406], ["Ta", "4b", 0.0751, 0.2499, 0.7949], ["Nb", "2a", 0.2945, 0, 0.4388], ["Nb", "2a", 0.3559, 0, 0], ["Nb", "2a", 0.6503, 0, 0.1504], ["Nb", "2a", 0.7943, 0, 0.5908], ["Nb", "2a", 0.856, 0, 0.152], ["Si", "2a", 0.2397, 0, 0.1241], ["Si", "2a", 0.4102, 0, 0.7948], ["Si", "2a", 0.74, 0, 0.7956], ["Si", "2a", 0.911, 0, 0.467], ["Si", "4b", 0.0752, 0.25, 0.2955]], "relaxed_in": "r²SCAN", "starting_structure": "a calculated one from the Alexandria database"}, "ground_state": {"method": "r²SCAN", "program": "our DFT code", "energy_above_hull_meV_per_atom": 54, "magnetic_order": "none"}, "run_times": {"this_property": ["Our DFT code, r²SCAN single point with Bader charges (16 atoms, 375 k-points): 36 s on 16 vCPUs (AMD EPYC)."]}}